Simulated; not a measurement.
{"formula": "Nb14WAl", "space_group": "P4/mmm", "property": "Bader charges", "method": {"name": "r²SCAN, with Bader's analysis of the density", "program": "our DFT code", "known_error": "In our tests on over 100 crystals, our DFT code's and VASP's mean charges of an element differed by 0.01 e in the median, and by about 0.3 e at most, in perchlorates, where our DFT code's match a calculation with all the electrons."}, "notes": ["Sites are numbered by element in the order of the structure's list, and are given only where an element's atoms differ by 0.05 e or more.", "A Bader charge is not an oxidation state: in a salt it's usually smaller, and in an alloy it also counts how the atoms share the space.", "Our own script averages the atoms' charges, and gives any maximum of the density on a bond between two like atoms of a non-metal or metalloid to those atoms.", "Electrons between the atoms, as in an electride, count as an atom's unless the density has a maximum there.", "The values leave out spin–orbit coupling."], "values": {"mean_charges_e": {"Nb": 0.09, "W": -0.95, "Al": -0.32}, "charges_of_unlike_sites_e": {"Nb1": -0.03, "Nb2": -0.03, "Nb3": 0.07, "Nb4": 0.06, "Nb5": 0.13}, "mean_basin_volumes_Å3": {"Nb": 17.6, "W": 20.9, "Al": 16.8}}, "structure": {"cell": {"a": 6.568, "c": 6.584}, "sites": [["Nb", "1a", 0, 0, 0], ["Nb", "1c", 0.5, 0.5, 0], ["Nb", "2e", 0, 0.5, 0.5], ["Nb", "2f", 0, 0.5, 0], ["Nb", "8r", 0.2459, 0.2459, 0.2513], ["W", "1b", 0, 0, 0.5], ["Al", "1d", 0.5, 0.5, 0.5]], "relaxed_in": "r²SCAN", "starting_structure": "a calculated one from the Alexandria database"}, "ground_state": {"method": "r²SCAN", "program": "our DFT code", "energy_above_hull_meV_per_atom": 31, "magnetic_order": "none"}, "run_times": {"this_property": ["Our DFT code, r²SCAN single point with Bader charges (16 atoms, 686 k-points): 37 s on 16 vCPUs (Intel Xeon)."]}}